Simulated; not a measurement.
{"series": "Ions by the loss of NtBu from Nb(NtBu)X2, in the gas", "what_changes": "the ligand X", "about": "These values are gathered from the members' own records, and the series may have further members that aren't given here. A pair of members is compared in the methods that have both. The methods disagree on it if two put it in opposite orders, each by more than any stated margin, and it's otherwise too close to tell if one is within that margin. Signs are counted likewise. A percentage is null where the mean size is within the margin. Agreement between methods doesn't show that they're right.", "quantities": [{"quantity": "the threshold at 0 K of dissociative attachment, with the electron on what is lost, in eV", "methods_and_checks": ["A threshold is the least energy that an electron has to bring for the parts at rest, with no barrier or resonance calculated, and a negative one means that the step gives out energy. Single points in PySCF, in a triple-zeta basis with diffuse functions (quadruple zeta for CCSD(T)), on ωB97X-D3(BJ) structures, with a shared spin–orbit shift and, unless the value is vertical, zero-point energy. A member may never have been made. Each ion has the lowest form that any start reached. Other isomers weren't searched for, and may lie lower. Thresholds of attachment aren't checked against measurements."], "members": [{"member": "e⁻ + Nb(NtBu)H2 → NbH2 + NtBu⁻ (X = H)", "note": "ωB97M-V is 0.42 eV from CCSD(T) for this value, so the main value is unsure.", "ωB97M-V": 5.25, "PBE0-D3(BJ)": 5.29, "r²SCAN-D4": 5.26, "B2GP-PLYP-D3(BJ)": 5.8, "CCSD(T)": 5.66}, {"member": "e⁻ + Nb(NtBu)F2 → NbF2 + NtBu⁻ (X = F)", "ωB97M-V": 4.8, "PBE0-D3(BJ)": 4.83, "r²SCAN-D4": 4.82, "B2GP-PLYP-D3(BJ)": 5.24}, {"member": "e⁻ + Nb(NtBu)Cl2 → NbCl2 + NtBu⁻ (X = Cl)", "ωB97M-V": 4.98, "PBE0-D3(BJ)": 5.01, "r²SCAN-D4": 5.0, "B2GP-PLYP-D3(BJ)": 5.5}, {"member": "e⁻ + Nb(NtBu)Br2 → NbBr2 + NtBu⁻ (X = Br)", "ωB97M-V": 5.02, "PBE0-D3(BJ)": 5.05, "r²SCAN-D4": 5.03, "B2GP-PLYP-D3(BJ)": 5.55}, {"member": "e⁻ + Nb(NtBu)(NEt2)2 → Nb(NEt2)2 + NtBu⁻ (X = NEt2, diethylamido)", "ωB97M-V": 5.07, "PBE0-D3(BJ)": 4.94, "r²SCAN-D4": 4.9, "B2GP-PLYP-D3(BJ)": 5.49}, {"member": "e⁻ + Nb(NtBu)(OH)2 → Nb(OH)2 + NtBu⁻ (X = OH, hydroxo)", "ωB97M-V": 4.81, "PBE0-D3(BJ)": 4.79, "r²SCAN-D4": 4.79, "B2GP-PLYP-D3(BJ)": 5.2}], "agreement": {"margin": 0.05, "all methods": {"on_each_member's_sign": {"agree": 6, "disagree": 0}, "on_each_pair's_order": {"agree": 11, "disagree": 1, "too_close_to_tell": 3}}, "PBE0-D3(BJ) against ωB97M-V": {"on_each_member's_sign": {"agree": 6, "disagree": 0}, "on_each_pair's_order": {"agree": 11, "disagree": 1, "too_close_to_tell": 3}, "mean_difference": -0.00333, "mean_absolute_difference_as_percent_of_the_mean_size": 0.9, "mean_absolute_difference_in_changes_between_members_as_percent_of_their_mean_size": 32.6}, "r²SCAN-D4 against ωB97M-V": {"on_each_member's_sign": {"agree": 6, "disagree": 0}, "on_each_pair's_order": {"agree": 11, "disagree": 1, "too_close_to_tell": 3}, "mean_difference": -0.0217, "mean_absolute_difference_as_percent_of_the_mean_size": 0.8, "mean_absolute_difference_in_changes_between_members_as_percent_of_their_mean_size": 34.9}, "B2GP-PLYP-D3(BJ) against ωB97M-V": {"on_each_member's_sign": {"agree": 6, "disagree": 0}, "on_each_pair's_order": {"agree": 11, "disagree": 0, "too_close_to_tell": 4}, "mean_difference": 0.475, "mean_absolute_difference_as_percent_of_the_mean_size": 9.5, "mean_absolute_difference_in_changes_between_members_as_percent_of_their_mean_size": 39.4}}}, {"quantity": "the threshold at 0 K of dissociative ionisation, in eV", "methods_and_checks": ["A threshold is the least energy that an electron has to bring for the parts at rest, with no barrier or resonance calculated, and a negative one means that the step gives out energy. Single points in PySCF, in a triple-zeta basis with diffuse functions (quadruple zeta for CCSD(T)), on ωB97X-D3(BJ) structures, with a shared spin–orbit shift and, unless the value is vertical, zero-point energy. A member may never have been made. Each ion has the lowest form that any start reached. Other isomers weren't searched for, and may lie lower. The check that follows covers only the members that are marked as within it. On 16 measured thresholds of dissociative ionisation (of halomethanes, three hydrides and three carbonyls), ωB97M-V is off by a mean of 0.25 eV (2.1%), which passes the limit of 3% that was set beforehand, as do its trends."], "members": [{"member": "e⁻ + Nb(NtBu)H2 → NbH2⁺ (rearranged) + NtBu + 2 e⁻ (X = H)", "note": "NbH2⁺ has 1 new H–H contact at a bonding distance (0.78 Å). So this value isn't comparable with an intact ion's. ωB97M-V is 0.56 eV from CCSD(T) for this value, so the main value is unsure. CCSD(T) is unsure, since its triples move it by 0.81 eV for this value.", "ωB97M-V": 12.54, "PBE0-D3(BJ)": 12.55, "r²SCAN-D4": 12.73, "B2GP-PLYP-D3(BJ)": 13.07, "CCSD(T)": 13.1}, {"member": "e⁻ + Nb(NtBu)F2 → NbF2⁺ + NtBu + 2 e⁻ (X = F)", "ωB97M-V": 13.01, "PBE0-D3(BJ)": 13.15, "r²SCAN-D4": 13.39, "B2GP-PLYP-D3(BJ)": 13.56}, {"member": "e⁻ + Nb(NtBu)Cl2 → NbCl2⁺ + NtBu + 2 e⁻ (X = Cl)", "ωB97M-V": 13.28, "PBE0-D3(BJ)": 13.26, "r²SCAN-D4": 13.29, "B2GP-PLYP-D3(BJ)": 13.77}, {"member": "e⁻ + Nb(NtBu)Br2 → NbBr2⁺ + NtBu + 2 e⁻ (X = Br)", "ωB97M-V": 13.22, "PBE0-D3(BJ)": 13.13, "r²SCAN-D4": 13.14, "B2GP-PLYP-D3(BJ)": 13.62}, {"member": "e⁻ + Nb(NtBu)(NEt2)2 → Nb(NEt2)2⁺ (rearranged) + NtBu + 2 e⁻ (X = NEt2, diethylamido)", "note": "Nb(NEt2)2⁺ has 1 new Nb–C contact at a bonding distance (2.66 Å). So this value isn't comparable with an intact ion's.", "ωB97M-V": 10.82, "PBE0-D3(BJ)": 10.61, "r²SCAN-D4": 10.61, "B2GP-PLYP-D3(BJ)": 11.09}, {"member": "e⁻ + Nb(NtBu)(OH)2 → Nb(OH)2⁺ + NtBu + 2 e⁻ (X = OH, hydroxo)", "ωB97M-V": 11.99, "PBE0-D3(BJ)": 12.09, "r²SCAN-D4": 12.41, "B2GP-PLYP-D3(BJ)": 12.49}], "agreement": {"margin": 0.05, "all methods": {"on_each_member's_sign": {"agree": 6, "disagree": 0}, "on_each_pair's_order": {"agree": 13, "disagree": 2}}, "PBE0-D3(BJ) against ωB97M-V": {"on_each_member's_sign": {"agree": 6, "disagree": 0}, "on_each_pair's_order": {"agree": 14, "disagree": 0, "too_close_to_tell": 1}, "mean_difference": -0.0117, "mean_absolute_difference_as_percent_of_the_mean_size": 0.8, "mean_absolute_difference_in_changes_between_members_as_percent_of_their_mean_size": 14.3}, "r²SCAN-D4 against ωB97M-V": {"on_each_member's_sign": {"agree": 6, "disagree": 0}, "on_each_pair's_order": {"agree": 13, "disagree": 2}, "mean_difference": 0.118, "mean_absolute_difference_as_percent_of_the_mean_size": 1.7, "mean_absolute_difference_in_changes_between_members_as_percent_of_their_mean_size": 28.6}, "B2GP-PLYP-D3(BJ) against ωB97M-V": {"on_each_member's_sign": {"agree": 6, "disagree": 0}, "on_each_pair's_order": {"agree": 15, "disagree": 0}, "mean_difference": 0.457, "mean_absolute_difference_as_percent_of_the_mean_size": 3.7, "mean_absolute_difference_in_changes_between_members_as_percent_of_their_mean_size": 10.9}}}, {"quantity": "the threshold at 0 K of dissociative attachment, with the electron on what remains, in eV", "methods_and_checks": ["A threshold is the least energy that an electron has to bring for the parts at rest, with no barrier or resonance calculated, and a negative one means that the step gives out energy. Single points in PySCF, in a triple-zeta basis with diffuse functions (quadruple zeta for CCSD(T)), on ωB97X-D3(BJ) structures, with a shared spin–orbit shift and, unless the value is vertical, zero-point energy. A member may never have been made. Each ion has the lowest form that any start reached. Other isomers weren't searched for, and may lie lower. Thresholds of attachment aren't checked against measurements."], "members": [{"member": "e⁻ + Nb(NtBu)H2 → NbH2⁻ + NtBu (X = H)", "note": "ωB97M-V is 0.42 eV from CCSD(T) for this value, so the main value is unsure.", "ωB97M-V": 4.58, "PBE0-D3(BJ)": 4.44, "r²SCAN-D4": 4.43, "B2GP-PLYP-D3(BJ)": 5.18, "CCSD(T)": 5.0}, {"member": "e⁻ + Nb(NtBu)F2 → NbF2⁻ + NtBu (X = F)", "ωB97M-V": 3.97, "PBE0-D3(BJ)": 4.21, "r²SCAN-D4": 4.4, "B2GP-PLYP-D3(BJ)": 4.48}, {"member": "e⁻ + Nb(NtBu)Cl2 → NbCl2⁻ + NtBu (X = Cl)", "note": "The methods disagree on the spin of NbCl2⁻: the quintet is lower in PBE0-D3(BJ) and r²SCAN-D4, by up to 0.48 eV. The relaxed NbCl2⁻ is taken as the triplet in every method. The methods disagree on the spin of NbCl2⁻: the singlet is lower in r²SCAN-D4, by up to 0.03 eV. The relaxed NbCl2⁻ is taken as the triplet in every method. Its own record has more doubts.", "ωB97M-V": 3.79, "PBE0-D3(BJ)": 4.13, "r²SCAN-D4": 4.36, "B2GP-PLYP-D3(BJ)": 4.44}, {"member": "e⁻ + Nb(NtBu)Br2 → NbBr2⁻ + NtBu (X = Br)", "note": "The triplet of NbBr2⁻ lies too close to its quintet to be sure of its spin.", "ωB97M-V": 3.64, "PBE0-D3(BJ)": 3.56, "r²SCAN-D4": 3.66, "B2GP-PLYP-D3(BJ)": 4.23}, {"member": "e⁻ + Nb(NtBu)(NEt2)2 → Nb(NEt2)2⁻ + NtBu (X = NEt2, diethylamido)", "note": "The double hybrid lies 0.63 eV outside the other functionals' range for this value. Either side may be wrong, as where one determinant describes a species badly. In the reference determinant of B2GP-PLYP-D3(BJ), Nb(NEt2)2⁻ is a mixture of spins (⟨S²⟩ is 2.73, against 2.00 for a pure triplet), which makes B2GP-PLYP-D3(BJ) less sure.", "ωB97M-V": 5.03, "PBE0-D3(BJ)": 5.03, "r²SCAN-D4": 5.08, "B2GP-PLYP-D3(BJ)": 5.72}, {"member": "e⁻ + Nb(NtBu)(OH)2 → Nb(OH)2⁻ + NtBu (X = OH, hydroxo)", "note": "In the reference determinant of B2GP-PLYP-D3(BJ), Nb(OH)2⁻ is a mixture of spins (⟨S²⟩ is 2.42, against 2.00 for a pure triplet), which makes B2GP-PLYP-D3(BJ) less sure.", "ωB97M-V": 4.58, "PBE0-D3(BJ)": 4.73, "r²SCAN-D4": 4.87, "B2GP-PLYP-D3(BJ)": 5.1}], "agreement": {"margin": 0.05, "all methods": {"on_each_member's_sign": {"agree": 6, "disagree": 0}, "on_each_pair's_order": {"agree": 12, "disagree": 1, "too_close_to_tell": 2}}, "PBE0-D3(BJ) against ωB97M-V": {"on_each_member's_sign": {"agree": 6, "disagree": 0}, "on_each_pair's_order": {"agree": 14, "disagree": 0, "too_close_to_tell": 1}, "mean_difference": 0.085, "mean_absolute_difference_as_percent_of_the_mean_size": 3.7, "mean_absolute_difference_in_changes_between_members_as_percent_of_their_mean_size": 35.3}, "r²SCAN-D4 against ωB97M-V": {"on_each_member's_sign": {"agree": 6, "disagree": 0}, "on_each_pair's_order": {"agree": 12, "disagree": 0, "too_close_to_tell": 3}, "mean_difference": 0.202, "mean_absolute_difference_as_percent_of_the_mean_size": 5.9, "mean_absolute_difference_in_changes_between_members_as_percent_of_their_mean_size": 51.1}, "B2GP-PLYP-D3(BJ) against ωB97M-V": {"on_each_member's_sign": {"agree": 6, "disagree": 0}, "on_each_pair's_order": {"agree": 13, "disagree": 0, "too_close_to_tell": 2}, "mean_difference": 0.593, "mean_absolute_difference_as_percent_of_the_mean_size": 13.9, "mean_absolute_difference_in_changes_between_members_as_percent_of_their_mean_size": 13.1}}}]}